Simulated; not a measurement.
{"series": "Crystals in Fm-3m with 2 Ag, 1 Mg and 1 X in the primitive cell (further candidates)", "what_changes": "the element X, and at times its site or the structure's type", "about": "These values are gathered from the members' own records, and the series may have further members that aren't given here. A pair of members is compared in the methods that have both. The methods disagree on it if two put it in opposite orders, each by more than any stated margin, and it's otherwise too close to tell if one is within that margin. Signs are counted likewise. A percentage is null where the mean size is within the margin. Agreement between methods doesn't show that they're right.", "quantities": [{"quantity": "the mean ρλ at 295 K, in 1e-16 Ω m²", "methods_and_checks": ["Plane-wave PAW DFT, on perfect crystals, each at its functional's own 0 K lattice."], "members": [{"member": "MgAg2Zn (space group Fm-3m)", "note": "In HSE06 the program warned of a possible lower state, with a gap or unpaired spins, though true metals can get that warning too. A search of the primitive cell found none.", "r²SCAN": 8.82, "PBEsol": 8.67, "RPBE": 9.14, "r²SCAN with spin–orbit coupling": 8.85, "LAK": 8.78, "TASK": 8.92, "HSE06": 8.77}, {"member": "MgAg2Cd (space group Fm-3m)", "note": "In HSE06 the program warned of a possible lower state, with a gap or unpaired spins, though true metals can get that warning too. A search of the primitive cell found none.", "r²SCAN": 9.37, "PBEsol": 9.19, "RPBE": 9.72, "r²SCAN with spin–orbit coupling": 9.41, "LAK": 9.33, "TASK": 9.5, "HSE06": 9.33}, {"member": "MgAg2In (space group Fm-3m)", "note": "In RPBE the program warned that its phonons hadn't converged with their meshes. Its lattice has imaginary harmonic phonons at 295 K in RPBE, of up to 0.62i meV. Whether the real crystal keeps this structure wasn't calculated.", "r²SCAN": 12.1, "PBEsol": 11.8, "RPBE": 12.6, "r²SCAN with spin–orbit coupling": 12.2, "LAK": 12.3, "TASK": 12.2, "HSE06": 12.2}], "agreement": {"margin": 0.05, "all methods": {"on_each_member's_sign": {"agree": 3, "disagree": 0}, "on_each_pair's_order": {"agree": 3, "disagree": 0}}, "PBEsol against r²SCAN": {"on_each_member's_sign": {"agree": 3, "disagree": 0}, "on_each_pair's_order": {"agree": 3, "disagree": 0}, "mean_difference": -0.21, "mean_absolute_difference_as_percent_of_the_mean_size": 2.1, "mean_absolute_difference_in_changes_between_members_as_percent_of_their_mean_size": 4.6}, "RPBE against r²SCAN": {"on_each_member's_sign": {"agree": 3, "disagree": 0}, "on_each_pair's_order": {"agree": 3, "disagree": 0}, "mean_difference": 0.39, "mean_absolute_difference_as_percent_of_the_mean_size": 3.9, "mean_absolute_difference_in_changes_between_members_as_percent_of_their_mean_size": 5.5}, "r²SCAN with spin–orbit coupling against r²SCAN": {"on_each_member's_sign": {"agree": 3, "disagree": 0}, "on_each_pair's_order": {"agree": 3, "disagree": 0}, "mean_difference": 0.0567, "mean_absolute_difference_as_percent_of_the_mean_size": 0.6, "mean_absolute_difference_in_changes_between_members_as_percent_of_their_mean_size": 2.1}, "LAK against r²SCAN": {"on_each_member's_sign": {"agree": 3, "disagree": 0}, "on_each_pair's_order": {"agree": 3, "disagree": 0}, "mean_difference": 0.04, "mean_absolute_difference_as_percent_of_the_mean_size": 0.9, "mean_absolute_difference_in_changes_between_members_as_percent_of_their_mean_size": 7.3}, "TASK against r²SCAN": {"on_each_member's_sign": {"agree": 3, "disagree": 0}, "on_each_pair's_order": {"agree": 3, "disagree": 0}, "mean_difference": 0.11, "mean_absolute_difference_as_percent_of_the_mean_size": 1.1, "mean_absolute_difference_in_changes_between_members_as_percent_of_their_mean_size": 0.9}, "HSE06 against r²SCAN": {"on_each_member's_sign": {"agree": 3, "disagree": 0}, "on_each_pair's_order": {"agree": 3, "disagree": 0}, "mean_difference": 0.00333, "mean_absolute_difference_as_percent_of_the_mean_size": 0.6, "mean_absolute_difference_in_changes_between_members_as_percent_of_their_mean_size": 4.6}}}, {"quantity": "the bulk's mean phonon-limited resistivity at 295 K, in µΩ cm", "methods_and_checks": ["Plane-wave PAW DFT, on perfect crystals, each at its functional's own 0 K lattice. The linearised Boltzmann equation was solved with harmonic phonons and their couplings from density-functional perturbation theory. It leaves out thermal expansion, anharmonicity, defects, and scattering by other electrons or by spins. A mean resistivity is that of the mean conductivity. A mean free path is the Fermi surface's ρλ over the resistivity, unless it's weighted by the current. This method missed its lab check. At room temperature the main method differed from the measured phonon-limited resistivities of 10 compounds by a factor of 1.6 on average (7 too low). Studies of one compound can differ by 70%. It differed from 16 less certain values, most of which include defects' resistance, by a factor of 1.9 on average (15 too low)."], "members": [{"member": "MgAg2Zn (space group Fm-3m)", "r²SCAN": 4.71, "PBEsol": 4.69, "RPBE": 5.68, "r²SCAN with spin–orbit coupling": 4.81}, {"member": "MgAg2Cd (space group Fm-3m)", "r²SCAN": 4.39, "PBEsol": 4.43, "RPBE": 5.3, "r²SCAN with spin–orbit coupling": 4.49}, {"member": "MgAg2In (space group Fm-3m)", "note": "In RPBE the program warned that its phonons hadn't converged with their meshes. Its lattice has imaginary harmonic phonons at 295 K in RPBE, of up to 0.62i meV. Whether the real crystal keeps this structure wasn't calculated.", "r²SCAN": 6.04, "PBEsol": 6.33, "r²SCAN with spin–orbit coupling": 6.25}], "agreement": {"margin": 0.05, "all methods": {"on_each_member's_sign": {"agree": 3, "disagree": 0}, "on_each_pair's_order": {"agree": 3, "disagree": 0}}, "PBEsol against r²SCAN": {"on_each_member's_sign": {"agree": 3, "disagree": 0}, "on_each_pair's_order": {"agree": 3, "disagree": 0}, "mean_difference": 0.103, "mean_absolute_difference_as_percent_of_the_mean_size": 2.3, "mean_absolute_difference_in_changes_between_members_as_percent_of_their_mean_size": 18.8}, "r²SCAN with spin–orbit coupling against r²SCAN": {"on_each_member's_sign": {"agree": 3, "disagree": 0}, "on_each_pair's_order": {"agree": 3, "disagree": 0}, "mean_difference": 0.137, "mean_absolute_difference_as_percent_of_the_mean_size": 2.7, "mean_absolute_difference_in_changes_between_members_as_percent_of_their_mean_size": 6.7}, "RPBE against r²SCAN": {"on_each_member's_sign": {"agree": 2, "disagree": 0}, "on_each_pair's_order": {"agree": 1, "disagree": 0}, "mean_difference": 0.94, "mean_absolute_difference_as_percent_of_the_mean_size": 20.7, "mean_absolute_difference_in_changes_between_members_as_percent_of_their_mean_size": 18.7}}}, {"quantity": "the mean resistivity of a 10 nm square line with diffuse walls at 295 K, in µΩ cm", "methods_and_checks": ["Plane-wave PAW DFT, on perfect crystals, each at its functional's own 0 K lattice. Each film or square line is a flawless single crystal at 295 K, with the bulk's bands, and with walls that are assumed to scatter every electron diffusely. Grain boundaries, liners, surface states and confinement are left out, so the narrowest widths only show that model's limit. It's solved in the relaxation-time approximation, in which each state takes the transport time of the nearest patch of the Fermi surface in the bulk's full Boltzmann solution for scattering by phonons. A mean is over 192 evenly spread orientations, as for long grains in series. This model passed its lab check on elemental metals' films. With diffuse faces the main method differed from 16 measured rises in resistivity of thin single-crystal films, of 6 elemental metals and nearly all from one laboratory, by 39% on average (12 too low), where our limit for passing is 50%, and gave about half of the one magnet's. It differed from 12 less certain values by a factor of 1.5 on average. An earlier study of this model missed a stricter limit on more films. Lines are unchecked. No compound has a firm check."], "members": [{"member": "MgAg2Zn (space group Fm-3m)", "r²SCAN": 13.3, "PBEsol": 13.1, "RPBE": 14.5, "r²SCAN with spin–orbit coupling": 13.4}, {"member": "MgAg2Cd (space group Fm-3m)", "r²SCAN": 13.5, "PBEsol": 13.4, "RPBE": 14.7, "r²SCAN with spin–orbit coupling": 13.6}, {"member": "MgAg2In (space group Fm-3m)", "note": "In RPBE the program warned that its phonons hadn't converged with their meshes. Its lattice has imaginary harmonic phonons at 295 K in RPBE, of up to 0.62i meV. Whether the real crystal keeps this structure wasn't calculated.", "r²SCAN": 18.0, "PBEsol": 18.1, "r²SCAN with spin–orbit coupling": 18.2}], "agreement": {"margin": 0.2, "all methods": {"on_each_member's_sign": {"agree": 3, "disagree": 0}, "on_each_pair's_order": {"agree": 2, "disagree": 0, "too_close_to_tell": 1}}, "PBEsol against r²SCAN": {"on_each_member's_sign": {"agree": 3, "disagree": 0}, "on_each_pair's_order": {"agree": 2, "disagree": 0, "too_close_to_tell": 1}, "mean_difference": -0.0667, "mean_absolute_difference_as_percent_of_the_mean_size": 0.9, "mean_absolute_difference_in_changes_between_members_as_percent_of_their_mean_size": 6.4}, "r²SCAN with spin–orbit coupling against r²SCAN": {"on_each_member's_sign": {"agree": 3, "disagree": 0}, "on_each_pair's_order": {"agree": 2, "disagree": 0, "too_close_to_tell": 1}, "mean_difference": 0.133, "mean_absolute_difference_as_percent_of_the_mean_size": 0.9, "mean_absolute_difference_in_changes_between_members_as_percent_of_their_mean_size": 2.1}, "RPBE against r²SCAN": {"on_each_member's_sign": {"agree": 2, "disagree": 0}, "on_each_pair's_order": {"agree": 0, "disagree": 0, "too_close_to_tell": 1}, "mean_difference": 1.2, "mean_absolute_difference_as_percent_of_the_mean_size": 9.0, "mean_absolute_difference_in_changes_between_members_as_percent_of_their_mean_size": null}}}]}